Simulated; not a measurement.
{"formula": "Cu2MgAlS4", "space_group": "I-42m", "property": "optical response and colour of a metal", "method": {"name": "r²SCAN", "program": "dft", "known_error": "In our tests on 21 metals, its reflectance near 633 nm missed the measured one by 4 percentage points in the median, but by 19 to 28 in copper, TiN and AuAl₂, and in an earlier test by 38 in VN."}, "notes": ["The spectrum is that of independent particles, without local fields or spin–orbit coupling. The free electrons' damping isn't calculated, but taken as 0.1 eV. The transitions between bands are smeared by 0.1 eV, and their lifetimes, which would smooth peaks and dips, are left out.", "A reflectance is a flat surface's at normal incidence, and the colour is that of its mirror reflection in daylight. They and ε are means over polarisations. The film is free-standing and has that mean ε, and the sunlight is AM1.5G. The sphere is far smaller than the wavelength, and a value for a range is a mean over photon energy. The dip is the lowest clear local minimum from 390 to 750 nm, and its place is only rough.", "r²SCAN puts the filled d bands of Cu too high, so any transitions from them begin too low, in a true metal by some tenths of an eV. These are the figures of the magnetic order that is given, and can change much with that order. The plasma energy and colour can be far off if the moments are false.", "The lowest plasmon is taken as the first energy at which ε₁ rises through zero with an ε₂ under 2, or under 5 if that zero is sharp. The strongest peak of energy loss can lie far higher."], "caution": "The crystal's structure or ground state is in some doubt; see the notes after the results.", "values": {"unscreened_plasma_energy_of_free_electrons_eV": 1.81, "least_unscreened_plasma_energy_over_polarisations_eV": 1.07, "polarisation_of_plasmon_and_onset": "across c", "lowest_plasmon_eV": 1.34, "interband_onset_eV": null, "width_of_clear_window_above_plasmon_eV": 0.43, "reflectance_percent": {"450 nm": 14, "550 nm": 10, "633 nm": 12, "650 nm": 13}, "permittivity_at_633_nm": {"ε1": 3.3, "ε2": 1.4}, "dip_in_reflectance": {"wavelength_nm": 580, "reflectance_percent": 8}, "interband_ε2": {"0.5 eV": 12, "0.75 eV": 5.7, "1 eV": 1.3, "1.25 eV": 0.54, "1.5 eV": 0.52, "2 eV": 1.2, "3 eV": 0.17, "5 eV": 5.5}, "colour_CIELAB": {"L*": 39, "a*": 1, "b*": -10, "C*": 10}, "sunlight_absorbed_by_an_opaque_piece_percent": 77, "daylight_through_a_10_nm_film_percent": 93, "width_of_hyperbolic_range_eV": 0.24, "absorption_of_a_small_sphere_in_water_um2_per_um3": {"400 to 700 nm": 2.6, "700 to 1350 nm": 14}, "mean_interband_ε2_from_800_to_2500_nm": 3.2}, "structure": {"cell": {"a": 5.362, "c": 10.728}, "sites": [["Cu", "4d", 0, 0.5, 0.25], ["Mg", "2a", 0, 0, 0], ["Al", "2b", 0, 0, 0.5], ["S", "8i", 0.2361, 0.2361, 0.3713]], "relaxed_in": "r²SCAN", "starting_structure": "a calculated one from the Alexandria database"}, "ground_state": {"method": "r²SCAN", "program": "dft", "energy_above_hull_meV_per_atom": 40, "magnetic_order": "ferromagnetic", "kind_of_order_is_decided_in_this_method": false}, "notes_on_the_results": {"notes": ["The free electrons' plasma energy is 1.81 eV (2.1 across c and 1.1 along c). The plasmon is given for light polarised across c, where the crystal conducts best. With the transitions between bands, the lowest plasmon lies at 1.34 eV, where that polarisation's ε₁ rises through zero and ε₂, with the free electrons' part, is 0.77. By axis, the lowest plasmons are: 1.34 eV across c and 0.95 eV (a zero at 0.18 eV is too damped) along c.", "Up to 8 eV, the mean ε₂ of the transitions between bands has local peaks of 1.4 at 1.9 eV, 0.81 at 2.7 eV, 1.4 at 3.5 eV and 7.1 at 5.4 eV. For light polarised across c, the ε₂ of the transitions between bands is already over 1 at 0.3 eV, the lowest energy that is looked at, so no onset is given. But it falls under 1 higher up. Counting only energies below 5 eV, it stays there longest from 2.08 eV, and that stretch ends at 4.16 eV. It stays under 1 from the plasmon up to 1.77 eV, which is a clear window of 0.43 eV.", "At 633 nm, depending on the polarisation, it reflects 11% across c and 14% along c, a contrast of 3 points.", "Between 0.5 and 5 eV, a small sphere of it in water absorbs with its most prominent peak at 1.08 eV, where its cross-section for each volume is 56 μm² per μm³ and ε is −3.4 + 1.4i for the polarisation that absorbs most. The sphere's plasmon needs ε₁ near −3.5 and a small ε₂.", "From 1.01 eV to 1.25 eV the crystal is hyperbolic: ε₁ is negative for one polarisation and positive for another, and in both larger in size than ε₂. The loss matters least at 1.07 eV, where ε is −3.6 + 1.4i across c and 1.7 + 0.61i along c. Its lower end is set by the positive ε₁, and just beyond it ε is 0.80 + 0.91i along c. Its upper end is set by the negative ε₁, and just beyond it ε is −0.81 + 0.88i across c.", "The remaining notes are on the crystal's structure and ground state.", "The magnetic order is undecided, since the lowest states are too close to rank with confidence. DFT often gives a metal weak moments that the real one lacks, so this one's may not be real."]}, "run_times": {"this_property": ["r²SCAN single point with independent-particle optics (8 atoms, 600 k-points, 83 bands, k·p interpolation between the k-points, spin-polarised): 97 s on 4 vCPUs (AMD EPYC)."]}}